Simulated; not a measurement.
{"formula": "BaAu4Sn", "space_group": "Cmcm", "property": "Mössbauer parameters", "of": {"nucleus": "119Sn"}, "method": {"name": "r²SCAN", "program": "dft", "known_error": "In our tests its isomer shifts missed 27 measured ones by 0.12 mm/s on average, and its splittings were typically a quarter off, and too large for tin(II)."}, "notes": ["The parameters are for atoms at rest. Velocities are for the γ ray of 23.87 keV.", "The isomer shift is against CaSnO₃ or SnO₂, from the density at the nucleus by a straight line that is fitted to the measured shifts of 27 sites. How well it ranks similar crystals hasn't been tested.", "Spin–orbit coupling is left out, which can move the gradients at and beside Au and Sn. In our tests it moved some heavy elements' by next to nothing, and Bi's in Bi₂Se₃ by over half."], "caution": "Some of these results are doubtful; see the notes after them.", "values": {"sites": {"Sn": {"isomer_shift_mm_per_s": 1.89, "quadrupole_splitting_mm_per_s": null}}}, "structure": {"cell": {"a": 5.354, "b": 16.01, "c": 7.125}, "sites": [["Ba", "4c", 0, 0.3961, 0.25], ["Au", "4a", 0, 0, 0], ["Au", "4c", 0, 0.6131, 0.25], ["Au", "8f", 0, 0.2281, 0.5574], ["Sn", "4c", 0, 0.1281, 0.25]], "relaxed_in": "r²SCAN", "starting_structure": "a calculated one from the Alexandria database"}, "ground_state": {"method": "r²SCAN", "program": "dft", "energy_above_hull_meV_per_atom": 88, "magnetic_order": "none"}, "notes_on_the_results": {"notes": ["At Sn the quadrupole splitting comes out as 0.20 mm/s in size. That isn't given as a value, since a coarser mesh of k-points changes it by 0.05 mm/s."]}, "run_times": {"this_property": ["r²SCAN single point with electric field gradients (12 atoms, 576 k-points): 13 s on 16 vCPUs (AMD EPYC).", "r²SCAN single point with electric field gradients (12 atoms, 270 k-points): 85 s on 4 vCPUs (Intel Xeon).", "Together these used 9.1 vCPU-minutes."]}}